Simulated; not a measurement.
{"formula": "BaSrNI", "space_group": "R-3m", "property": "lattice thermal conductivity", "of": {"temperature_K": 600}, "method": {"name": "the phonons' Boltzmann equation with three-phonon, four-phonon and isotope scattering, and wave-like tunnelling between branches, on forces from r²SCAN+rVV10", "program": "The DFT code, phono3py 4.13 and FourPhonon 1.3, with our own scripts for the force constants", "known_error": "In our tests near 300 K, some in PBEsol, crystals that were too anharmonic for this method or had imaginary modes came out at 0.3 to 4 times the measured value."}, "notes": ["Ba and Sr are ordered here on sites with like surroundings, over which a real sample may mix them at random. The conductivity is the ordered model's. Scattering by disorder is left out, so the disordered alloy's may be several times lower, above all where it mixes unlike masses.", "An element's sites are numbered in the order in which the structure lists them.", "Wavevectors q are in the reciprocal axes of the conventional cell.", "The values leave out spin–orbit coupling.", "The remaining notes are on the crystal's structure and ground state.", "The gap in r²SCAN+rVV10 is typically 20 to 30% too narrow, by our tests."], "caution": "Some of these results are doubtful; see the notes after them.", "structure": {"cell": {"a": 4.078, "c": 48.019}, "sites": [["Ba", "6c", 0, 0, 0.1097], ["Sr", "6c", 0, 0, 0.3856], ["N", "6c", 0, 0, 0.2543], ["I", "3a", 0, 0, 0], ["I", "3b", 0, 0, 0.5]], "relaxed_in": "r²SCAN+rVV10", "starting_structure": "a calculated one, made by putting other elements into a structure from the Materials Project or the Crystallography Open Database and relaxing it with the learned potential PET-OMat"}, "values": {"conductivity_W_per_m_K": null}, "ground_state": {"method": "r²SCAN+rVV10", "program": "dft", "energy_above_hull_meV_per_atom": 7, "magnetic_order": "none"}, "notes_on_the_results": {"notes": ["The conductivity isn't settled, since at 600 K the calculated widths of its phonons are on average 11.2% of their frequencies, and we trust this perturbation theory only up to 8%. The fitted force constants give no imaginary phonon.", "The solution itself came to 1.13 W/(m K), as a mean over directions. That and the figures below may be far off, and count as no values. In our tests, crystals that were too anharmonic mostly came out at 0.4 to 0.9 times their measured conductivities, but CuI at 4 times. The force constants were fitted to the forces in 108 randomly displaced supercells, with Born charges found by perturbation theory with r²SCAN.", "By direction, the solution came to 1.23 W/(m K) in the plane of a and b, and 0.92 along c.", "The heat capacity is 1.42 MJ/(m³ K). In displacements as large as classical thermal motion's, the cubic forces are 26% of the harmonic ones. The strongest bonds set that figure, which says little of a loosely held atom. Over all the modes, most of which carry little heat, the phonons' widths are on average 11.2% of their frequencies. Four-phonon collisions make 17% of the scattering of those that carry the heat.", "Half of the heat is carried by phonons below 51 cm⁻¹, and nine tenths below 124, in a spectrum that reaches 410. Half is carried by free paths of over 4.7 nm, in modes that hold 3.5% of the heat capacity. Half is carried by phonons that are faster than 1.8 km/s, and half by those that live longer than 2.7 ps. These medians follow whichever modes still carry the heat, so more scattering can raise them.", "By frequency, in steps of 50 cm⁻¹ from zero, the shares of the heat are 49, 36, 6, 1, 2 and 2%, with 4% above 300. By branch, counted from the lowest at each wavevector, the first 6 carry 17, 14, 18, 7, 7 and 4%, and the other 18 together 32%.", "These are the 8 modes with the largest shares of the heat on this mesh of 1,521 wavevectors, each with its number of equivalent wavevectors, its frequency, speed and lifetime, and their joint share: branch 3 at q = (0, 0, 1/3), ×2, 9 cm⁻¹, 4.0 km/s, 130 ps, 2.8%; branch 3 at q = (1/13, 0, 1/3), ×6, 27 cm⁻¹, 3.5 km/s, 13 ps, 2.5%; branch 3 at q = (1/13, 0, 0), ×6, 27 cm⁻¹, 3.7 km/s, 8.9 ps, 2.2%; branch 3 at q = (0, 1/13, 1/3), ×6, 30 cm⁻¹, 3.8 km/s, 5.5 ps, 1.3%; branch 3 at q = (1/13, 0, 2/3), ×6, 30 cm⁻¹, 3.4 km/s, 8.0 ps, 1.2%; branch 1 at q = (0, 1/13, 1/3), ×6, 14 cm⁻¹, 1.9 km/s, 19 ps, 1.1%; branch 1 at q = (1/13, 0, 0), ×6, 15 cm⁻¹, 2.1 km/s, 14 ps, 1.1%; branch 2 at q = (0, 1/13, 2/3), ×6, 18 cm⁻¹, 2.0 km/s, 20 ps, 1.0%. The modes nearest Γ also stand for the longer waves that the mesh misses, so their shares, and those of the lowest frequencies, depend on the mesh. The four-phonon rates are sampled at random, so the lifetime and share of a mode that is scattered mostly that way can be far off.", "It would be 19% higher without four-phonon scattering, the same with one isotope of each element, and 2% lower by relaxation times, which treat every collision as resisting the flow. Tunnelling between modes gives 21% of it, or 0.24 W/(m K), which is left out of the shares of the heat above. In grains of 100 nm, whose walls scatter every phonon, it is 1.02 W/(m K), or 90% as much. That includes 0.23 W/(m K) of tunnelling, which was calculated again with the walls' scattering added to the modes' widths. Of the heat in those grains, tunnelling aside, half is carried below 55 cm⁻¹ and nine tenths below 154, and the lowest three branches carry 45%. With tunnelling, the conductivity within such a grain is 1.14 W/(m K) along a, 1.14 along b and 0.80 along c. Tunnelling isn't calculated again for the mean values without four-phonon scattering and with one isotope of each element, but is held at 0.24 W/(m K).", "By the fitted force constants, the lowest optical mode at Γ is 36 cm⁻¹, moving the atoms mostly perpendicular to c, with 68% of its kinetic energy on Ba and 29% on Sr; and the lowest mode of the waves that double the cell, at q = (0, 0, 3/2), is 21 cm⁻¹, moving the atoms mostly perpendicular to c, with 36% of its kinetic energy on Ba, 31% on Sr and 29% on I (29% on I1). Under 40 cm⁻¹ the fit can be off by tens of cm⁻¹, and can hide a weak instability. A mode can be low because its atoms are heavy, so these shares needn't show which atom is held most loosely.", "At 600 K its phonons are strongly damped. Heat then also shifts their frequencies, which is left out, and can change the value by a third or more.", "A separate calculation of its harmonic spectrum, by frozen waves, found no imaginary mode at its own wavevectors."]}, "run_times": {"this_property": ["Drawing of randomly displaced supercells: 1 s on 4 vCPUs (AMD EPYC).", "r²SCAN+rVV10 single point, 88 runs: from 5 s (40 atoms, 4 k-points) to 70 s (40 atoms, 24 k-points) on 16 vCPUs, summing to 22 min.", "r²SCAN+rVV10 single point, 24 runs (24 atoms): from 23 s (8 k-points) to 37 s (9 k-points) on 4 vCPUs (Intel Xeon), summing to 11 min.", "r²SCAN DFPT permittivity and Born charges with their ground state (8 atoms, 100 k-points, further k-points of its own for the field's response): 50 s on 16 vCPUs (Intel Xeon).", "phono3py and FourPhonon, phonon Boltzmann transport with three-phonon scattering and randomly sampled four-phonon processes, after a fit of force constants to given forces (8 atoms, 1,521 three-phonon q-points): 4.7 min on 16 vCPUs (AMD EPYC).", "Together these used 8.2 vCPU-hours."]}}